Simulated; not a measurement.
{"material": "amorphous Al₆₃Zr₂₇Hf₁₀ oxide", "family": "amorphous high-κ oxides", "design": {"base": "Al", "second": "Zr", "second_percent": 27, "third": "Hf", "third_percent": 10, "fourth": null, "fourth_percent": 0, "nitrogen": 0}, "nominal_atomic_percent": {"Al": 23.46, "Hf": 3.72, "O": 62.76, "Zr": 10.06}, "method": "One cell of this glass, which learned potentials quenched from the melt and DFT then relaxed. One cell's values scatter about the glass's. Springs kept the hot anions from pairing. So fast a quench leaves more disorder than a real glass has, and the composition may really crystallise or unmix. VASP then calculated the cells in r²SCAN+rVV10 at one k-point, without spin. A learned potential proposes how the ions follow a strain or a field, and directions in which it slides are pinned. That can leave one cell's modulus a fifth too high. The moduli are Voigt's averages, an upper bound. Neighbours are counted within 1.32 times the cation's usual distance to its three nearest anions, and their means are over the cations. The mean bond length averages each kind of bond's median. The formation energy is from the elements' crystals and molecules, with no correction. The electrons' responses are plain r²SCAN's. The spectrum is of independent electrons on a finer mesh, with the empty bands raised by HSE06's shift. Tauc's line is fitted where α is 30,000 to 200,000 per cm, and no gap is given where it ends well below the cells' lowest transitions. The index is at 633 nm, from ε∞ in a finite field, with that spectrum's dispersion.", "check_against_measurements": {"summary": "Against measurements on dense films and bulk glasses of oxides and oxynitrides, this method's mean error, and its root-mean-square error in a change, were: density 1% low and 5% (45 cases); Young's modulus 18% low and 21% (29 cases); index 1% high and 3% (34 cases); dielectric constant κ 3% low and 37% (76 cases); Tauc gap 13% low and 23% (31 cases, and 1 with no value). Over amorphous materials of all sorts, they were 1% high and 2% for 50 bond lengths, and 1% high and 13% for 53 coordination numbers. No formation energy or thermal conductivity was compared.", "properties": {"density": {"bar": "met", "least_change_taken_as_resolved": "12%"}, "Young's modulus": {"bar": "missed, with an error in a change of 21% (23% among films), against a bar of 11% and 64% for predicting no change", "least_change_taken_as_resolved": "26%"}, "refractive index": {"bar": "missed, with an error in a change of 4.1% among films, against a bar of 3.5% and 19% for predicting no change", "least_change_taken_as_resolved": "7%"}, "dielectric constant κ": {"bar": "missed, with an error in a change of 37% (45% among films), against a bar of 15% and 90% for predicting no change", "least_change_taken_as_resolved": "57%"}, "Tauc gap": {"bar": "missed, with an error in a change of 23%, against a bar of 9% and 39% for predicting no change", "least_change_taken_as_resolved": "26%"}, "mean bond length": {"bar": "missed, with an error in a change of 2.7% among films, against a bar of 2% and 22% for predicting no change", "least_change_taken_as_resolved": "4%"}, "mean coordination number": {"bar": "missed, with an error in a change of 13% (15% among films), against a bar of 10% and 69% for predicting no change", "least_change_taken_as_resolved": "17%"}}}, "atoms_in_the_cell": {"Al": 24, "Hf": 4, "O": 64, "Zr": 10}, "density_g_per_cm3": 4.752, "youngs_modulus_gpa": 159.667, "mean_coordination": 5.289, "mean_bond_length_angstrom": 1.957, "formation_energy_ev_per_atom": -3.397, "static_dielectric_constant": 13.837, "refractive_index": 1.899, "tauc_gap_ev": 5.62, "bulk_modulus_gpa": 126.633, "shear_modulus_gpa": 61.893, "electronic_dielectric_constant": 3.521, "hse06_gap_between_levels_at_gamma_ev": 5.625, "failures": [], "structure_from_the_learned_potential": {"cubic_cell_side_angstrom": 10.487, "positions_angstrom": {"Al": [[6.13, 7.521, 9.959], [9.263, 8.53, 7.905], [3.232, 10.095, 10.265], [4.725, 5.081, 0.275], [4.534, 2.24, 0.622], [6.272, 1.578, 4.119], [3.404, 2.231, 3.533], [3.877, 8.959, 5.292], [5.569, 6.069, 5.094], [9.266, 0.242, 2.707], [2.249, 4.53, 1.782], [1.719, 9.996, 3.317], [9.877, 9.508, 5.464], [5.307, 9.596, 7.815], [4.305, 3.468, 6.194], [6.838, 6.604, 2.479], [9.489, 4.87, 2.785], [0.656, 8.963, 0.76], [6.803, 1.893, 7.159], [7.395, 0.185, 9.661], [0.198, 7.749, 2.948], [5.416, 3.77, 2.915], [9.064, 6.702, 0.188], [10.395, 3.744, 0.171]], "Hf": [[5.873, 10.142, 1.682], [3.739, 6.38, 7.855], [3.666, 7.456, 2.443], [6.87, 8.847, 4.607]], "O": [[1.584, 9.529, 9.926], [8.446, 2.541, 7.37], [7.844, 0.486, 1.722], [1.697, 8.058, 1.954], [7.569, 3.784, 9.783], [4.937, 2.664, 4.574], [6.928, 2.763, 3.02], [5.716, 3.797, 1.161], [5.838, 3.342, 7.196], [3.23, 5.831, 1.075], [10.125, 0.729, 6.076], [8.762, 10.027, 8.584], [9.32, 3.502, 1.526], [3.579, 3.683, 2.563], [3.799, 9.979, 8.613], [5.947, 10.433, 3.715], [5.212, 5.615, 9.116], [8.311, 5.892, 1.769], [0.199, 3.148, 9.013], [5.581, 6.635, 1.022], [0.591, 8.947, 4.239], [3.138, 1.316, 10.458], [2.084, 1.144, 3.883], [6.51, 8.391, 2.529], [9.006, 5.433, 7.589], [6.829, 5.815, 6.319], [9.777, 7.98, 1.329], [9.928, 7.544, 9.162], [3.99, 3.568, 10.04], [7.595, 6.619, 9.623], [3.287, 2.435, 7.234], [0.418, 3.229, 5.903], [5.314, 7.92, 8.417], [1.583, 3.49, 0.553], [2.34, 4.807, 8.244], [4.24, 5.291, 6.11], [2.672, 6.265, 3.737], [8.657, 1.461, 10.011], [7.511, 6.947, 4.196], [0.234, 8.929, 6.984], [8.82, 4.4, 4.432], [6.401, 0.49, 8.151], [5.713, 5.394, 3.439], [10.127, 6.375, 3.803], [0.515, 6.055, 6.241], [5.452, 9.514, 6.072], [2.734, 3.352, 4.999], [2.684, 10.232, 6.03], [6.016, 1.248, 0.186], [8.686, 9.686, 4.068], [8.497, 8.303, 6.242], [3.268, 9.179, 3.607], [4.967, 7.637, 4.502], [0.404, 10.281, 1.988], [2.06, 7.246, 8.614], [7.258, 1.451, 5.516], [10.295, 5.451, 10.338], [1.344, 1.033, 8.054], [6.671, 9.201, 10.376], [3.264, 7.887, 6.575], [4.104, 9.18, 1.014], [9.63, 1.69, 3.556], [0.841, 4.472, 2.891], [4.531, 1.42, 2.27]], "Zr": [[1.78, 1.643, 6.006], [9.143, 2.496, 5.201], [0.513, 5.829, 8.349], [9.799, 1.39, 8.284], [8.818, 6.13, 5.621], [1.492, 5.033, 4.77], [2.057, 9.196, 7.748], [2.36, 2.796, 9.108], [7.122, 4.916, 8.306], [7.574, 2.619, 0.951]]}}, "structure_relaxed_by_dft": {"cubic_cell_side_angstrom": 10.484, "positions_angstrom": {"Al": [[6.129, 7.525, 9.956], [9.252, 8.526, 7.913], [3.223, 10.09, 10.263], [4.728, 5.079, 0.272], [4.537, 2.242, 0.611], [6.282, 1.581, 4.129], [3.399, 2.226, 3.528], [3.871, 8.954, 5.29], [5.559, 6.061, 5.089], [9.262, 0.245, 2.707], [2.255, 4.534, 1.78], [1.725, 9.986, 3.306], [9.872, 9.507, 5.462], [5.308, 9.6, 7.82], [4.302, 3.465, 6.184], [6.836, 6.607, 2.476], [9.487, 4.868, 2.784], [0.656, 8.944, 0.755], [6.808, 1.9, 7.168], [7.386, 0.189, 9.669], [0.202, 7.749, 2.954], [5.412, 3.768, 2.916], [9.064, 6.697, 0.187], [10.402, 3.733, 0.173]], "Hf": [[5.86, 10.155, 1.695], [3.737, 6.379, 7.852], [3.696, 7.458, 2.441], [6.859, 8.843, 4.613]], "O": [[1.58, 9.524, 9.923], [8.45, 2.551, 7.376], [7.832, 0.482, 1.732], [1.704, 8.053, 1.96], [7.537, 3.782, 9.775], [4.939, 2.665, 4.57], [6.928, 2.764, 3.022], [5.711, 3.795, 1.161], [5.837, 3.345, 7.181], [3.239, 5.832, 1.076], [10.117, 0.729, 6.075], [8.748, 10.022, 8.592], [9.323, 3.502, 1.524], [3.579, 3.682, 2.56], [3.798, 9.97, 8.615], [5.952, 10.438, 3.723], [5.207, 5.62, 9.114], [8.306, 5.885, 1.765], [0.197, 3.127, 9.019], [5.587, 6.632, 1.013], [0.597, 8.95, 4.242], [3.143, 1.316, 10.446], [2.084, 1.133, 3.882], [6.457, 8.382, 2.54], [9.002, 5.441, 7.59], [6.822, 5.811, 6.31], [9.778, 7.956, 1.335], [9.939, 7.548, 9.169], [3.997, 3.57, 10.026], [7.6, 6.632, 9.617], [3.287, 2.43, 7.224], [0.417, 3.227, 5.901], [5.323, 7.92, 8.408], [1.595, 3.498, 0.547], [2.336, 4.803, 8.228], [4.229, 5.285, 6.102], [2.691, 6.264, 3.735], [8.653, 1.466, 10.016], [7.509, 6.945, 4.188], [0.223, 8.924, 6.984], [8.809, 4.4, 4.424], [6.396, 0.5, 8.156], [5.703, 5.402, 3.427], [10.13, 6.374, 3.81], [0.518, 6.055, 6.24], [5.448, 9.513, 6.076], [2.731, 3.339, 4.99], [2.691, 10.222, 6.029], [6.013, 1.246, 0.181], [8.681, 9.683, 4.067], [8.486, 8.304, 6.246], [3.278, 9.178, 3.603], [4.964, 7.632, 4.513], [0.397, 10.263, 1.986], [2.076, 7.247, 8.627], [7.264, 1.447, 5.526], [10.285, 5.437, 10.33], [1.349, 1.021, 8.051], [6.664, 9.202, 10.382], [3.258, 7.879, 6.572], [4.099, 9.173, 1.008], [9.632, 1.696, 3.551], [0.844, 4.489, 2.881], [4.528, 1.42, 2.263]], "Zr": [[1.778, 1.637, 5.997], [9.139, 2.502, 5.199], [0.517, 5.834, 8.351], [9.796, 1.378, 8.283], [8.813, 6.133, 5.614], [1.507, 5.048, 4.769], [2.051, 9.196, 7.746], [2.362, 2.792, 9.097], [7.119, 4.929, 8.298], [7.573, 2.623, 0.957]]}}, "run_times": ["melt and quench on the learned potential PET-MAD-S 1.6, 6 runs (102 atoms): 4,970 to 5,085 s each on 4 vCPUs (AMD EPYC).", "r²SCAN+rVV10 relaxation in VASP, 6 runs (102 atoms): 208 to 537 s each on 16 vCPUs (AMD EPYC, Intel Xeon).", "r²SCAN response to a field in VASP, 4 runs (102 atoms): 674 to 1,593 s each on 16 vCPUs (AMD EPYC, Intel Xeon).", "r²SCAN+rVV10 force constants in VASP, 4 runs (102 atoms): 389 to 716 s each on 16 vCPUs (AMD EPYC, Intel Xeon).", "r²SCAN+rVV10 elastic constants in VASP, 6 runs (102 atoms): 597 to 833 s each on 16 vCPUs (AMD EPYC, Intel Xeon).", "HSE06 levels in VASP, 4 runs (102 atoms): 130 to 137 s each on 16 vCPUs (Intel Xeon).", "r²SCAN optical spectrum in VASP, 4 runs (102 atoms): 390 to 504 s each on 16 vCPUs (AMD EPYC, Intel Xeon)."]}